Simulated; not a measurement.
{"series": "In adatoms on metals' bcc (100) faces", "what_changes": "the substrate's metal", "about": "These values are gathered from the members' own records, and the series may have further members that aren't given here. A pair of members is compared in the methods that have both. The methods disagree on it if two put it in opposite orders, each by more than any stated margin, and it's otherwise too close to tell if one is within that margin. Signs are counted likewise. A percentage is null where the mean size is within the margin. Agreement between methods doesn't show that they're right.", "quantities": [{"quantity": "barrier for hopping, in the easiest direction, in eV", "methods_and_checks": ["Plane-wave PAW in the DFT code. Sites and paths were searched on a learned potential that was corrected to each member's first method, and were converged in every semilocal one, while any hybrid's values are single points. A barrier for hopping is the highest saddle on the lowest route that was found from the adatom's lowest site to a copy of it, less that site's energy. On flat faces, mostly of metals, r²SCAN+rVV10's barriers have a median error of 26% against 87 measurements, which misses our mark of 20%."], "members": [{"member": "Fe(100)", "RPBE": 0.318, "r²SCAN+rVV10": 0.527}, {"member": "Nb(100)", "r²SCAN+rVV10": 0.827, "PBEsol": 0.799, "RPBE": 0.664}, {"member": "Mo(100)", "note": "Its own record lists a doubt.", "PBEsol": 0.898, "r²SCAN+rVV10": 0.812, "RPBE": 0.653}, {"member": "Ta(100)", "r²SCAN+rVV10": 0.95, "PBEsol": 0.895, "RPBE": 0.715}, {"member": "W(100)", "note": "Its own record lists a doubt.", "r²SCAN+rVV10": 0.835, "PBEsol": 0.824, "RPBE": 0.606}], "agreement": {"margin": 0.02, "r²SCAN+rVV10 against RPBE": {"on_each_member's_sign": {"agree": 5, "disagree": 0}, "on_each_pair's_order": {"agree": 7, "disagree": 1, "too_close_to_tell": 2}, "mean_difference": 0.199, "mean_absolute_difference_as_percent_of_the_mean_size": 33.7, "mean_absolute_difference_in_changes_between_members_as_percent_of_their_mean_size": 25.6}, "PBEsol against RPBE": {"on_each_member's_sign": {"agree": 4, "disagree": 0}, "on_each_pair's_order": {"agree": 3, "disagree": 1, "too_close_to_tell": 2}, "mean_difference": 0.195, "mean_absolute_difference_as_percent_of_the_mean_size": 29.5, "mean_absolute_difference_in_changes_between_members_as_percent_of_their_mean_size": 108.9}}}, {"quantity": "barrier for exchange with a surface atom, in eV", "methods_and_checks": ["Plane-wave PAW in the DFT code. Sites and paths were searched on a learned potential that was corrected to each member's first method, and were converged in every semilocal one, while any hybrid's values are single points. In an exchange the adatom takes a surface atom's place, and that atom becomes the adatom. On flat faces, mostly of metals, r²SCAN+rVV10's barriers have a median error of 26% against 87 measurements, which misses our mark of 20%."], "members": [{"member": "Fe(100)", "RPBE": 0.627, "r²SCAN+rVV10": 0.948}, {"member": "Nb(100)", "r²SCAN+rVV10": 1.24, "PBEsol": 1.168, "RPBE": 1.144}, {"member": "Mo(100)", "note": "Its own record lists a doubt.", "PBEsol": 1.265, "r²SCAN+rVV10": 1.343, "RPBE": 1.203}, {"member": "W(100)", "note": "Its own record lists a doubt.", "r²SCAN+rVV10": 1.746, "PBEsol": 1.57, "RPBE": 1.501}], "agreement": {"margin": 0.02, "r²SCAN+rVV10 against RPBE": {"on_each_member's_sign": {"agree": 4, "disagree": 0}, "on_each_pair's_order": {"agree": 6, "disagree": 0}, "mean_difference": 0.201, "mean_absolute_difference_as_percent_of_the_mean_size": 17.9, "mean_absolute_difference_in_changes_between_members_as_percent_of_their_mean_size": 29.1}, "PBEsol against RPBE": {"on_each_member's_sign": {"agree": 3, "disagree": 0}, "on_each_pair's_order": {"agree": 3, "disagree": 0}, "mean_difference": 0.0517, "mean_absolute_difference_as_percent_of_the_mean_size": 4.0, "mean_absolute_difference_in_changes_between_members_as_percent_of_their_mean_size": 12.6}}}, {"quantity": "adsorption energy, in eV", "methods_and_checks": ["Plane-wave PAW in the DFT code. Sites and paths were searched on a learned potential that was corrected to each member's first method, and were converged in every semilocal one, while any hybrid's values are single points. An adsorption energy is from the clean slab and the free atom, and is negative where the atom binds. Against 26 measured adsorption energies of metal atoms, nearly all on metals, r²SCAN+rVV10's median error is 26% (0.53 eV; always guessing the measured median gives 15%), and it binds too strongly in 21. That misses our mark of 10%."], "members": [{"member": "Fe(100)", "RPBE": -2.323, "r²SCAN+rVV10": -3.052}, {"member": "Nb(100)", "r²SCAN+rVV10": -3.58, "PBEsol": -3.585, "RPBE": -2.685}, {"member": "Mo(100)", "note": "Its own record lists a doubt.", "PBEsol": -3.998, "r²SCAN+rVV10": -3.94, "RPBE": -3.013}, {"member": "Ta(100)", "r²SCAN+rVV10": -3.503, "PBEsol": -3.452, "RPBE": -2.581}, {"member": "W(100)", "note": "Its own record lists a doubt.", "r²SCAN+rVV10": -4.053, "PBEsol": -3.992, "RPBE": -3.042}], "agreement": {"margin": 0.02, "all methods": {"on_each_member's_sign": {"agree": 5, "disagree": 0}, "on_each_pair's_order": {"agree": 9, "disagree": 0, "too_close_to_tell": 1}}, "r²SCAN+rVV10 against RPBE": {"on_each_member's_sign": {"agree": 5, "disagree": 0}, "on_each_pair's_order": {"agree": 10, "disagree": 0}, "mean_difference": -0.897, "mean_absolute_difference_as_percent_of_the_mean_size": 32.9, "mean_absolute_difference_in_changes_between_members_as_percent_of_their_mean_size": 31.9}, "PBEsol against RPBE": {"on_each_member's_sign": {"agree": 4, "disagree": 0}, "on_each_pair's_order": {"agree": 5, "disagree": 0, "too_close_to_tell": 1}, "mean_difference": -0.927, "mean_absolute_difference_as_percent_of_the_mean_size": 32.7, "mean_absolute_difference_in_changes_between_members_as_percent_of_their_mean_size": 22.9}}}]}